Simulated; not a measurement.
{"formula": "ScHf4Zr3N8", "space_group": "R-3m", "property": "electric field gradients and quadrupole couplings", "method": {"name": "r²SCAN", "program": "dft", "known_error": "In our tests on 74 crystals, 83 quadrupole couplings of various elements lay typically 10% from the measured ones, and within 25% four times in five, though small ones can be far off."}, "notes": ["The gradients are for atoms at rest. Vzz is the tensor's principal value of largest size. A coupling is the size of eQVzz/h, for the isotope's tabulated quadrupole moment Q (Stone, IAEA, INDC(NDS)-0833, 2021). A site's number counts its element's sites in the structure's order.", "Spin–orbit coupling is left out, which can move the gradients at and beside Hf. In our tests it moved some heavy elements' by next to nothing, and Bi's in Bi₂Se₃ by over half."], "caution": "Some of these results are doubtful; see the notes after them.", "values": {"sites": {"Sc": {"Vzz_1e21_V_per_m2": -0.33, "asymmetry": 0.0, "Vzz_axis": "along c", "isotope": "45Sc", "quadrupole_coupling_size_MHz": 1.77, "highest_NQR_line_MHz": 0.379}, "Hf1": {"Vzz_1e21_V_per_m2": 1.75, "asymmetry": 0.0, "isotope": "177Hf", "quadrupole_coupling_size_MHz": 142, "highest_NQR_line_MHz": 30.5}, "Hf2": {"Vzz_1e21_V_per_m2": -1.72, "asymmetry": 0.9, "isotope": "177Hf", "quadrupole_coupling_size_MHz": 140, "highest_NQR_line_MHz": 27.4}, "Zr": {"Vzz_1e21_V_per_m2": 0.57, "asymmetry": 0.94, "isotope": "91Zr", "quadrupole_coupling_size_MHz": 2.41, "highest_NQR_line_MHz": 0.643}, "N1": {"Vzz_1e21_V_per_m2": -0.09, "asymmetry": 0.0, "isotope": "14N", "quadrupole_coupling_size_MHz": 0.045, "highest_NQR_line_MHz": 0.034}, "N2": {"Vzz_1e21_V_per_m2": 0.24, "asymmetry": 0.41, "isotope": "14N", "quadrupole_coupling_size_MHz": 0.12, "highest_NQR_line_MHz": 0.102}}}, "structure": {"cell": {"a": 6.425, "c": 15.762}, "sites": [["Sc", "3a", 0, 0, 0], ["Hf", "3b", 0, 0, 0.5], ["Hf", "9d", 0.5, 0, 0.5], ["Zr", "9e", 0.5, 0, 0], ["N", "6c", 0, 0, 0.2464], ["N", "18h", 0.1649, 0.8351, 0.0859]], "relaxed_in": "r²SCAN", "starting_structure": "a calculated one from the Alexandria database"}, "ground_state": {"method": "r²SCAN", "program": "dft", "energy_above_hull_meV_per_atom": 37, "magnetic_order": "none"}, "notes_on_the_results": {"notes": ["At Hf1, Hf2, Zr, N1 and N2, a coarser mesh of k-points may change the gradient by up to a quarter, or by 0.04 × 10²¹ V/m² where it is small.", "Where the asymmetry is near 1, Vzz's sign and axis say little."]}, "run_times": {"this_property": ["r²SCAN single point with electric field gradients, 2 runs (16 atoms): 11 s (1,024 k-points) and 11 s (8×8×8 k-mesh) on 16 vCPUs."]}}